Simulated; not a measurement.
{"series": "decomposition of an adsorbed fragment, as the top layers change (reaction: SiH₂Cl* → SiH₂* + Cl*; crystal: Si; face: (001)-2×1; cover of the other sites: none; site: the two atoms of one dimer; other atom's group: Cl)", "what_changes": "the top layers", "about": "These values are gathered from the members' own records, and the series may have further members that aren't given here. A pair of members is compared in the methods that have both. The methods disagree on it if two put it in opposite orders, each by more than any stated margin, and it's otherwise too close to tell if one is within that margin. Signs are counted likewise. A percentage is null where the mean size is within the margin. Agreement between methods doesn't show that they're right.", "quantities": [{"quantity": "the barrier from the lowest earlier minimum on the surface to the saddle, in eV", "methods_and_checks": ["Plane-wave PAW DFT on slabs in the DFT code, with no zero-point terms. A learned potential proposed the structures, r²SCAN+rVV10 converged them, and any other method is a single point on those. This sort of step missed our check against measurements. Against a barrier that we estimated from the measured lifetime of SiH₃ on Si(001) and an assumed prefactor, with zero-point terms added and the lowest of our mechanisms, r²SCAN+rVV10 was 0.34 eV too low (36% of its size). On the same structures the error was 0.34 eV (37%) in HSE06-D3(BJ), 0.53 eV (56%) in rev-vdW-DF2, 0.40 eV (43%) in RPBE. RPBE has no dispersion term, so can put a state that dispersion binds, as it does a large adsorbed molecule, far too high. The methods' agreement is therefore also counted without it."], "members": [{"member": "the crystal's own, at the two atoms of one dimer (Si–SiH₂Cl and Si–Cl)", "note": "Its own record lists a doubt.", "r²SCAN+rVV10": 0.56, "HSE06-D3(BJ)": 0.55, "rev-vdW-DF2": 0.49, "RPBE": 0.72}, {"member": "with its top layer of Ge, at the two atoms of one dimer (Ge–SiH₂Cl and Ge–Cl)", "r²SCAN+rVV10": 0.75, "HSE06-D3(BJ)": 0.77, "rev-vdW-DF2": 0.7, "RPBE": 0.93}], "agreement": {"margin": 0.03, "all methods but RPBE": {"on_each_member's_sign": {"agree": 2, "disagree": 0}, "on_each_pair's_order": {"agree": 1, "disagree": 0}}, "all methods": {"on_each_member's_sign": {"agree": 2, "disagree": 0}, "on_each_pair's_order": {"agree": 1, "disagree": 0}}, "HSE06-D3(BJ) against r²SCAN+rVV10": {"on_each_member's_sign": {"agree": 2, "disagree": 0}, "on_each_pair's_order": {"agree": 1, "disagree": 0}, "mean_difference": 0.005, "mean_absolute_difference_as_percent_of_the_mean_size": 2.3, "mean_absolute_difference_in_changes_between_members_as_percent_of_their_mean_size": 15.8}, "rev-vdW-DF2 against r²SCAN+rVV10": {"on_each_member's_sign": {"agree": 2, "disagree": 0}, "on_each_pair's_order": {"agree": 1, "disagree": 0}, "mean_difference": -0.06, "mean_absolute_difference_as_percent_of_the_mean_size": 9.2, "mean_absolute_difference_in_changes_between_members_as_percent_of_their_mean_size": 10.5}, "RPBE against r²SCAN+rVV10": {"on_each_member's_sign": {"agree": 2, "disagree": 0}, "on_each_pair's_order": {"agree": 1, "disagree": 0}, "mean_difference": 0.17, "mean_absolute_difference_as_percent_of_the_mean_size": 26.0, "mean_absolute_difference_in_changes_between_members_as_percent_of_their_mean_size": 10.5}}}, {"quantity": "the largest rise on the whole way from the reactants to the products, any desorption included, in eV", "methods_and_checks": ["Plane-wave PAW DFT on slabs in the DFT code, with no zero-point terms. A learned potential proposed the structures, r²SCAN+rVV10 converged them, and any other method is a single point on those. This sort of step missed our check against measurements. Against a barrier that we estimated from the measured lifetime of SiH₃ on Si(001) and an assumed prefactor, with zero-point terms added and the lowest of our mechanisms, r²SCAN+rVV10 was 0.34 eV too low (36% of its size). On the same structures the error was 0.34 eV (37%) in HSE06-D3(BJ), 0.53 eV (56%) in rev-vdW-DF2, 0.40 eV (43%) in RPBE. RPBE has no dispersion term, so can put a state that dispersion binds, as it does a large adsorbed molecule, far too high. The methods' agreement is therefore also counted without it."], "members": [{"member": "the crystal's own, at the two atoms of one dimer (Si–SiH₂Cl and Si–Cl)", "note": "Its own record lists a doubt.", "r²SCAN+rVV10": 0.56, "HSE06-D3(BJ)": 0.55, "rev-vdW-DF2": 0.49, "RPBE": 0.72}, {"member": "with its top layer of Ge, at the two atoms of one dimer (Ge–SiH₂Cl and Ge–Cl)", "r²SCAN+rVV10": 0.75, "HSE06-D3(BJ)": 0.77, "rev-vdW-DF2": 0.7, "RPBE": 0.93}], "agreement": {"margin": 0.03, "all methods but RPBE": {"on_each_member's_sign": {"agree": 2, "disagree": 0}, "on_each_pair's_order": {"agree": 1, "disagree": 0}}, "all methods": {"on_each_member's_sign": {"agree": 2, "disagree": 0}, "on_each_pair's_order": {"agree": 1, "disagree": 0}}, "HSE06-D3(BJ) against r²SCAN+rVV10": {"on_each_member's_sign": {"agree": 2, "disagree": 0}, "on_each_pair's_order": {"agree": 1, "disagree": 0}, "mean_difference": 0.005, "mean_absolute_difference_as_percent_of_the_mean_size": 2.3, "mean_absolute_difference_in_changes_between_members_as_percent_of_their_mean_size": 15.8}, "rev-vdW-DF2 against r²SCAN+rVV10": {"on_each_member's_sign": {"agree": 2, "disagree": 0}, "on_each_pair's_order": {"agree": 1, "disagree": 0}, "mean_difference": -0.06, "mean_absolute_difference_as_percent_of_the_mean_size": 9.2, "mean_absolute_difference_in_changes_between_members_as_percent_of_their_mean_size": 10.5}, "RPBE against r²SCAN+rVV10": {"on_each_member's_sign": {"agree": 2, "disagree": 0}, "on_each_pair's_order": {"agree": 1, "disagree": 0}, "mean_difference": 0.17, "mean_absolute_difference_as_percent_of_the_mean_size": 26.0, "mean_absolute_difference_in_changes_between_members_as_percent_of_their_mean_size": 10.5}}}, {"quantity": "the reaction energy, in eV", "methods_and_checks": ["Plane-wave PAW DFT on slabs in the DFT code, with no zero-point terms. A learned potential proposed the structures, r²SCAN+rVV10 converged them, and any other method is a single point on those. This sort of step missed our check against measurements. Against a barrier that we estimated from the measured lifetime of SiH₃ on Si(001) and an assumed prefactor, with zero-point terms added and the lowest of our mechanisms, r²SCAN+rVV10 was 0.34 eV too low (36% of its size). On the same structures the error was 0.34 eV (37%) in HSE06-D3(BJ), 0.53 eV (56%) in rev-vdW-DF2, 0.40 eV (43%) in RPBE. RPBE has no dispersion term, so can put a state that dispersion binds, as it does a large adsorbed molecule, far too high. The methods' agreement is therefore also counted without it."], "members": [{"member": "the crystal's own, at the two atoms of one dimer (Si–SiH₂Cl and Si–Cl)", "note": "Its own record lists a doubt.", "r²SCAN+rVV10": -0.8, "HSE06-D3(BJ)": -0.75, "rev-vdW-DF2": -0.69, "RPBE": -0.65}, {"member": "with its top layer of Ge, at the two atoms of one dimer (Ge–SiH₂Cl and Ge–Cl)", "r²SCAN+rVV10": -0.02, "HSE06-D3(BJ)": -0.01, "rev-vdW-DF2": 0.11, "RPBE": 0.14}], "agreement": {"margin": 0.03, "all methods but RPBE": {"on_each_member's_sign": {"agree": 1, "disagree": 0, "too_close_to_tell": 1}, "on_each_pair's_order": {"agree": 1, "disagree": 0}}, "all methods": {"on_each_member's_sign": {"agree": 1, "disagree": 0, "too_close_to_tell": 1}, "on_each_pair's_order": {"agree": 1, "disagree": 0}}, "HSE06-D3(BJ) against r²SCAN+rVV10": {"on_each_member's_sign": {"agree": 1, "disagree": 0, "too_close_to_tell": 1}, "on_each_pair's_order": {"agree": 1, "disagree": 0}, "mean_difference": 0.03, "mean_absolute_difference_as_percent_of_the_mean_size": 7.3, "mean_absolute_difference_in_changes_between_members_as_percent_of_their_mean_size": 5.1}, "rev-vdW-DF2 against r²SCAN+rVV10": {"on_each_member's_sign": {"agree": 1, "disagree": 0, "too_close_to_tell": 1}, "on_each_pair's_order": {"agree": 1, "disagree": 0}, "mean_difference": 0.12, "mean_absolute_difference_as_percent_of_the_mean_size": 29.3, "mean_absolute_difference_in_changes_between_members_as_percent_of_their_mean_size": 2.6}, "RPBE against r²SCAN+rVV10": {"on_each_member's_sign": {"agree": 1, "disagree": 0, "too_close_to_tell": 1}, "on_each_pair's_order": {"agree": 1, "disagree": 0}, "mean_difference": 0.155, "mean_absolute_difference_as_percent_of_the_mean_size": 37.8, "mean_absolute_difference_in_changes_between_members_as_percent_of_their_mean_size": 1.3}}}]}